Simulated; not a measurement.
{"formula": "CsRbNbI6", "space_group": "C2", "property": "relaxed structure and formation energy", "method": {"name": "r²SCAN+rVV10", "program": "our DFT code"}, "notes": ["A learned potential took the relaxation's first steps, and DFT finished it. No distortion of lower symmetry was looked for, except any that an order of spins or orbitals brings, so the crystal may be unstable against one.", "The values with spin–orbit coupling rest on a further run, with no atom moved and the spins started along c. All the others leave it out. In our tests on six compounds, our DFT code and VASP differed by 0.01 eV per atom on average in the coupling's effect on the formation energy.", "The hull is built from a list of measured and predicted phases of these elements, in the same method. Most of those were relaxed by a learned potential and then loosely by DFT, which in a few left the potential's cell as it was.", "In our tests the cohesive energies of 22 transition metals missed by 0.4 eV per atom on average, and a compound carries its elements' errors in proportion.", "A label such as I1 counts that element's sites, in the structure's order.", "The formation energy is relative to bcc Cs, bcc Rb, bcc Nb and solid I₂.", "Our list of phases has no other structure of this formula, so none was compared.", "Without a U, the gap in r²SCAN+rVV10 of a compound with moments on an open d shell can be several times too narrow.", "r²SCAN+rVV10 can choose the wrong magnetic order, or give one to a crystal that really has none."], "caution": "Some of these results are doubtful; see the notes after them.", "structure": {"cell": {"a": 9.246, "b": 12.143, "c": 7.682, "beta": 95.88}, "sites": [["Cs", "2a", 0, 0, 0], ["Rb", "2b", 0, 0.7514, 0.5], ["Nb", "2b", 0, 0.3298, 0.5], ["I", "4c", 0.1676, 0.4931, 0.6805], ["I", "4c", 0.1757, 0.1702, 0.684], ["I", "4c", 0.1789, 0.3261, 0.2215]], "relaxed_in": "r²SCAN+rVV10", "before_relaxation": {"source": "a calculated one from the Alexandria database", "space_group": "P312", "cell": {"a": 8.801, "c": 7.45}, "sites": [["Cs", "1a", 0, 0, 0], ["Rb", "1d", "1/3", "2/3", 0.5], ["Nb", "1f", "2/3", "1/3", 0.5], ["I", "6l", 0.4079, 0.0711, 0.722]]}}, "values": {"formation_energy_eV_per_atom": -1.025, "energy_above_hull_meV_per_atom": 111, "cohesive_energy_eV_per_atom": 2.92, "band_gap_eV": 0.35, "gap_is_direct": false, "least_direct_gap_eV": 0.36, "density_g_per_cm3": 4.15, "volume_Å3_per_atom": 47.66, "magnetic_order": "ferromagnetic", "kind_of_order_is_decided_in_this_method": false, "net_moment_μB_per_formula_unit": 1.0, "formation_energy_with_spin_orbit_eV_per_atom": -1.013, "band_gap_with_spin_orbit_eV": 0.34, "dimensions_of_bonding": 3, "is_polar": true, "nearest_neighbours_Å": {"Nb–I": 2.8, "Rb–I": 3.58, "Cs–I": 3.69}, "neighbours": {"Cs": "8 I at 3.69 to 4.55 Å [2 more I at 5.43 Å]", "Rb": "6 I (2 at 3.58, 2 at 3.59 and 2 at 3.70 Å)", "Nb": "6 I (2 at 2.80, 2 at 2.81 and 2 at 2.84 Å) [NbI₆ octahedron]", "I1": "1 Nb at 2.80 Å, 1 Rb at 3.70 Å and 1 Cs at 3.73 Å", "I2": "1 Nb at 2.81 Å, 1 Rb at 3.58 Å and 1 Cs at 3.69 Å", "I3": "1 Nb at 2.84 Å, 1 Rb at 3.59 Å and 2 Cs at 4.15 and 4.55 Å"}, "lowest_mixture_of_other_formulas": [{"formula": "Cs2NbI6", "space_group": "I4/mmm", "share_of_atoms": 0.5, "formation_energy_eV_per_atom": -1.168, "structure_is_from": "Alexandria"}, {"formula": "Rb2NbI6", "space_group": "C2/m", "share_of_atoms": 0.5, "formation_energy_eV_per_atom": -1.103, "structure_is_by_analogy": true}], "energy_above_that_mixture_meV_per_atom": 111}, "notes_on_the_results": {"notes": ["The crystal's relaxation began in space group P312 with 9 atoms in the primitive cell, and didn't keep that symmetry.", "The magnetic order is undecided, since the lowest states are too close to rank with confidence.", "The band gap is indirect, from a point near k = (0.13, 0, 0.25) to Γ. At their nearest, the two edges' k-points lie 0.23 Å⁻¹ apart. Both edges of the gap belong to the majority spin. The least direct gap within one spin lies at Γ. Here k is in the reciprocal axes of the conventional cell.", "Spin–orbit coupling changes the gap by at most a third, and on average narrows the direct gaps by under a third of the least one, so the bands are taken not to be inverted by it."], "on_the_method": {"known_error": "On compounds with a large volume per atom in our tests, it missed measured formation enthalpies by 0.06 eV per atom and volumes by 1.7% on average. Its competing phases and elements may have used any of our builds. Put on one zero, their energies agreed within 0.13 meV per atom in nine of ten, but about one magnetic run in fifty ended in another state."}}, "run_times": {"relaxation_and_ground_state": ["The learned potential PET-MAD, first guess at the structure, which DFT may not use (9 atoms): 11 s on 4 vCPUs (Intel Xeon).", "Our DFT code, r²SCAN+rVV10 single point, 2 runs (9 atoms, spin-polarised): 96 s (24 k-points) and 2.2 min (96 k-points, light settings) on 4 vCPUs (Intel Xeon).", "Our DFT code, r²SCAN+rVV10 single point, 2 runs (18 atoms, spin-polarised): 42 s (48 k-points, light settings) and 3.0 min (45 k-points) on 16 vCPUs.", "Our DFT code, r²SCAN+rVV10 relaxation, 2 runs (spin-polarised, 10 steps): 4.8 min (9 atoms, 96 k-points) and 26 min (18 atoms, 24 k-points) on 16 vCPUs (Intel Xeon).", "Our DFT code, r²SCAN+rVV10 relaxation (18 atoms, 45 k-points, spin-polarised, 2 steps): 7.8 min on 32 vCPUs (Intel Xeon).", "Our DFT code, r²SCAN+rVV10 single point, 2 runs (9 atoms, 80 k-points, light settings): 25 s and 56 s (spin-polarised) on 4 vCPUs (Intel Xeon).", "Our DFT code, r²SCAN+rVV10 single point, 7 runs (spin-polarised): from 25 s (18 atoms, 48 k-points, light settings) to 59 s (18 atoms, 40 k-points, light settings) on 16 vCPUs (Intel Xeon), summing to 4.7 min.", "Our DFT code, r²SCAN+rVV10 relaxation, 7 runs (spin-polarised): from 36 s (18 atoms, 24 k-points, 7 steps) to 4.3 min (18 atoms, 45 k-points, 13 steps) on 16 vCPUs, summing to 9.9 min.", "Our DFT code, r²SCAN+rVV10 single point with band energies, 3 runs (9 atoms, spin-polarised): from 11 s (36 k-points, bands at 11 k-points) to 84 s (84 k-points, bands at 89 k-points) on 16 vCPUs (Intel Xeon), summing to 2.1 min.", "Our DFT code, r²SCAN+rVV10+SOC single point with band energies, 2 runs (9 atoms, 36 k-points): 62 s (bands at 11 k-points) and 64 s (with a search for the band edges over many further k-points) on 16 vCPUs.", "Together these used 19 vCPU-hours."]}}